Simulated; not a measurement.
{"what": "Modifying a surface, as before an etch: added H, on bare cubic TaN(100)", "coverage": "16 H atoms in the cell, which is 20.8 per nm², or 2 for each (1×1) cell of the unreconstructed face", "series": "The coverage changes, through 1, 2, 4, 6, 8, 12 and 16 in the cell.", "method": "Plane-wave PAW DFT in our DFT code, with a smooth cutoff centred on 570 eV, a shifted 4×4 mesh, a dipole correction, and Gaussian smearing of 0.2 eV, extrapolated to zero. Slabs and gases were relaxed in r²SCAN+rVV10. RPBE and rev-vdW-DF2 are single points on the r²SCAN+rVV10 structures and lattice, and of those only rev-vdW-DF2 has dispersion. The cell keeps the untreated lattice, so a modified layer can be strained. Energies have no zero-point, thermal or spin–orbit terms, and none is a barrier. Each slab's energy had a search for lower electronic states, spin-polarised ones included. Each gas is the lowest of a few shapes, in each functional's own lowest spin, which needn't be the measured ground state.", "starting_surface": "Ta₃₂N₃₂, over 77.0 Å². The slab was cut from the bulk crystal, with 4 atomic layers. The lowest 2 are held at the bulk's places.", "search": "Basin hopping with short anneals, on the learned potentials PET-MAD-XS and PET-MAD-S (1.6), which have no spin, tried 26,139 structures, with the added atoms on the surface, in its bonds and beneath it. From the lowest, 200 more were tried on another learned potential. The lowest structures at a neighbouring coverage (after a further search) and with other added elements were also tried here, first on a learned potential. The surface's own atoms could move, but none was added or lost. A structure didn't count if a molecule had come off (but for a hydride that hydrogen bonds hold), if two like added atoms had bonded, if one lay among the held atoms, or if it stood over 6 Å above the starting top. DFT calculated 20 of them and relaxed 2, with PET-MAD-S choosing the optimiser's steps. DFT ranked them without spin, apart from the few that had a search for lower states. The lowest in this cell needn't be the real surface's form, nor one that it can reach.", "known_errors": "This surface's values haven't been checked against measurements. On elemental metals, r²SCAN+rVV10 overbound 14 measured adatoms by a mean 12% of their bonds (0.41 eV), and RPBE erred by 5%. Against nine measured enthalpies of reactions among main-group gases, the bare electronic energies were off by a mean 2% (0.16 eV) in r²SCAN+rVV10, 8% in RPBE, 5% in rev-vdW-DF2 and 2% in HSE06. Against four of tungsten's fluorides, which also lack spin–orbit coupling, r²SCAN+rVV10 overbound by a mean 7% (0.9 eV). Removal energies haven't been checked against measurements, and aren't etch rates. They can jump by several eV between coverages, with how well the hole heals. Of about 1,600 whose remaining atoms another calculation also reached, a fifth were over 10% lower with the rest in its lowest known form. RPBE's removal energies can be far below the others'. In one test each on Si, TiN and HfO₂, relaxing the slabs in RPBE at its own volume raised them by 1, 5 and 19% (up to 0.65 eV), which closed under a fifth of that difference. A second search, twice as hard and from another seed, ended over 0.05 eV a cell above or below the first in 3 of 78 plain overlayers, and in 33 of 76 rebuilt layers. Those 33 differed by a median 3% of the mean reaction energy (0.04 eV), and four by over 10%. On the same structures and one k-point, VASP differed from our DFT code by a mean 0.7% in both 173 reaction energies (0.01 eV) and 100 removal energies (0.03 eV). Lower structures can still have been missed. A rebuilt layer's shift of levels depends on the structure that its search ended in, which all the methods share. In 76 such layers a second search moved it by a mean 22% (0.24 eV) in r²SCAN+rVV10, and by up to 2 eV, with a change of sign. It moved 78 plain overlayers' shifts by a mean 4%, and seven of those by 0.05 to 0.5 eV. We relaxed four structures on this face again in r²SCAN+rVV10, on a slab with two more free layers. That lowered their mean reaction energies by 1 to 6% (0.06 to 0.30 eV), and moved their changes of the work function by at most 8%. The thicker slab needn't be converged either.", "doubts": ["Some of these results are doubtful; see the notes after them."], "lowest_structure_in_r²SCAN+rVV10": "Back bonds broken in the cell: 8. Added atoms that lie beneath a neighbour: 0. Atoms other than H, N, O, S and halogens that lie over 1.2 Å from the starting places that they best match: 8 Ta (up to 1.9 Å). With so many moved, another matching of the atoms could give far fewer broken and new bonds. New bonds among the surface's own atoms: 8 Ta–N.", "reaction_energies_eV (negative is downhill)": [{"reaction": "1/2 H₂(g) → H(surface)", "mean_from_the_starting_surface": {"r²SCAN+rVV10": -0.48, "RPBE": -0.32, "rev-vdW-DF2": -0.37}, "methods_on_its_sign": "they agree", "mean_from_12_to_16_in_the_cell": {"r²SCAN+rVV10": -0.57, "RPBE": -0.37, "rev-vdW-DF2": -0.52}}, {"reaction": "H(g) → H(surface)", "mean_from_the_starting_surface": {"r²SCAN+rVV10": -2.81, "RPBE": -2.61, "rev-vdW-DF2": -2.8}, "methods_on_its_sign": "they agree"}], "taking_off_an_atom": {"about": "The energy to take one atom of the surface into the gas, alone or with ligands from within 5 Å. PET-MAD-S ranked up to 12 unlike atoms that have enough within that reach, mostly with only their own and the nearest others, and DFT relaxed what the easiest of those left behind. That had no further search, so each value is an upper bound on its reaction's energy in this cell. A lone atom was taken from a modified site. Bonds and moves are net changes, since a like atom can drop into the hole. Only these products were tried.", "from_this_surface": [{"leaves_as": "Ta(g)", "its_unpaired_electrons_in_r²SCAN+rVV10": 3, "energy_eV": {"r²SCAN+rVV10": 10.96, "RPBE": 9.82, "rev-vdW-DF2": 11.02}, "methods_on_the_sign": "they agree", "bonds_cut": {"Ta–N": 4, "Ta–H": 4}, "atoms_tried": 1, "largest_move_of_the_rest_Å": 0.36, "doubts": ["Some of these results are doubtful; see the notes after them."], "notes_on_the_results": {"doubts": ["It's magnetic in r²SCAN+rVV10 (2.1 μB over all atoms) but hardly or not at all in RPBE, so that may be r²SCAN's known excess of magnetism.", "In RPBE the program warned of: unconfirmed state."]}}, {"leaves_as": "NH₃(g)", "its_unpaired_electrons_in_r²SCAN+rVV10": 0, "energy_eV": {"r²SCAN+rVV10": 4.73, "RPBE": 3.57, "rev-vdW-DF2": 4.67}, "methods_on_the_sign": "they agree", "bonds_cut": {"Ta–H": 6, "Ta–N": 6}, "its_ligands": "It had none of its 3 ligands, and took 3 from other atoms.", "atoms_tried": 1, "largest_move_of_the_rest_Å": 0.52}], "from_the_starting_surface": [{"leaves_as": "Ta(g)", "its_unpaired_electrons_in_r²SCAN+rVV10": 3, "energy_eV": {"r²SCAN+rVV10": 9.05, "RPBE": 7.91, "rev-vdW-DF2": 9.18}, "methods_on_the_sign": "they agree", "bonds_cut": {"Ta–N": 5}, "atoms_tried": 1, "largest_move_of_the_rest_Å": 0.29}]}, "the_modified_layer": {"about": "All in r²SCAN+rVV10, as means over each group. For the surface's own atoms, two numbers are the values before and after the modification. Bonds are judged by distance. A back bond joins two of the starting surface's atoms, other than H and terminal groups, and counts as broken once it's 25% longer or another atom has gone into it. ICOHP (more negative for a stronger covalent bond, and not a bond energy) and the bond order ICOBI come from our DFT code's own, still provisional projection, and compare only between bonds of the same elements. Bader's charges are left out where their basins are in doubt. Löwdin's depend on the projection, and show only trends.", "added_atoms": [{"atoms": "16 H, bonded to 2 Ta", "height_over_those_Å": 1.13, "Bader_charge_e": -0.44, "Löwdin_charge_e": -0.15, "H–Ta": {"length_Å": 1.922, "ICOHP_eV": -2.44, "ICOBI": 0.39}}], "lowest_and_highest_added_atom_over_the_starting_top_Å": [1.77, 1.82], "mean_distance_to_the_nearest_like_added_atom_Å": {"H": 2.19}, "the_surface's_atoms": [{"atoms": "8 Ta, bonded to 4 H of the added atoms", "rise_Å": 1.01, "Bader_charge_e": [1.9, 1.87], "change_of_Löwdin_charge_e": -0.09, "back_bonds_an_atom": {"before": 5.0, "kept": 4.0, "broken": 1.0}, "kept_back_bonds": {"to": "N", "length_Å": [2.22, 2.347], "ICOHP_eV": [-3.91, -2.88], "ICOBI": [0.539, 0.431]}}], "broken_back_bonds_in_the_cell": 8, "the_cell's_net_and_summed_absolute_moments_μB": {"after": [1.87, 1.8], "note": "1.6 of that last sum lies on the held atoms at the slab's back, and not in the modified layer."}}, "levels_eV": {"work_function_before_and_after": {"r²SCAN+rVV10": [3.12, 4.33], "RPBE": [2.94, 4.18], "rev-vdW-DF2": [3.52, 4.5]}, "its_change": {"r²SCAN+rVV10": 1.21, "RPBE": 1.24, "rev-vdW-DF2": 0.98}}, "other_structures": {"others_that_r²SCAN+rVV10_relaxed_to_within_0.01_to_0.2_eV_a_cell": 0}, "structure": {"about": "Relaxed in r²SCAN+rVV10, in Cartesian Å, and without its 32 deepest atoms.", "cell": [[8.774, 0.0, 0.0], [0.0, 8.774, 0.0], [0.0, 0.0, 26.0]], "added": ["H 2.19 2.19 10.61", "H 4.39 4.39 10.61", "H 2.19 6.58 10.61", "H 4.39 0.00 10.61", "H 6.58 2.19 10.61", "H 0.00 4.39 10.61", "H 6.58 6.58 10.61", "H 0.00 0.00 10.61", "H 4.39 2.20 10.56", "H 2.19 4.39 10.56", "H 0.00 2.20 10.56", "H 2.19 0.00 10.56", "H 6.58 4.39 10.56", "H 4.39 6.58 10.56", "H 0.00 6.58 10.56", "H 6.58 0.00 10.56"], "others": ["Ta 1.10 3.29 9.45", "Ta 3.29 5.49 9.45", "Ta 3.29 1.10 9.45", "Ta 5.48 3.29 9.45", "Ta 1.10 7.68 9.45", "Ta 7.68 5.49 9.45", "Ta 5.48 7.68 9.45", "Ta 7.68 1.10 9.45", "N 7.68 7.68 8.62", "N 5.48 5.49 8.62", "N 3.29 7.68 8.62", "N 5.48 1.10 8.62", "N 7.68 3.29 8.62", "N 1.10 1.10 8.62", "N 1.10 5.48 8.62", "N 3.29 3.29 8.62", "Ta 0.00 6.58 7.00", "Ta 6.58 0.00 7.00", "Ta 4.39 6.58 7.00", "Ta 6.58 4.39 7.00", "Ta 0.00 2.20 7.00", "Ta 2.19 0.00 7.00", "Ta 4.39 2.20 7.00", "Ta 2.19 4.39 7.00", "N 0.00 4.39 6.32", "N 2.19 6.58 6.32", "N 0.00 0.00 6.32", "N 4.39 4.39 6.32", "N 6.58 6.58 6.32", "N 4.39 0.00 6.32", "N 2.19 2.19 6.32", "N 6.58 2.19 6.32"]}, "notes_on_the_results": {"doubts": ["It's magnetic in r²SCAN+rVV10 (1.8 μB over all atoms) but hardly or not at all in RPBE, so that may be r²SCAN's known excess of magnetism.", "In r²SCAN+rVV10 the work function of the slab's held back has moved by -0.44 eV (11%), so the slab is thin for this layer."]}, "run_times": ["r²SCAN+rVV10 relaxation of the starting surface in our DFT code, with other functionals' single points (64 atoms): 1,971 s on 16 vCPUs (AMD EPYC).", "r²SCAN+rVV10 relaxations of a gas in our DFT code, with other functionals' single points, 4 runs (1 to 4 atoms): 29 to 640 s each on 8 vCPUs (AMD EPYC).", "relaxations with the treatment undone, on the learned potential PET-MAD-S (1.6): 17 s on 32 vCPUs (Intel Xeon 6975P-C).", "r²SCAN+rVV10 relaxations of the surfaces that products leave behind, in our DFT code, with other functionals' single points, 2 runs (63 to 79 atoms): 1,240 to 3,332 s each on 32 vCPUs (AMD EPYC).", "basin hopping on the learned potentials PET-MAD-XS and PET-MAD-S (1.6), 3 runs (80 atoms): 2,782 to 3,049 s each on 16 vCPUs (AMD EPYC).", "random changes to structures, with no calculation: 7 s on 4 vCPUs (AMD EPYC).", "relaxations with a learned potential, and not DFT, 2 runs (80 atoms): 2 to 32 s each on one shared H100.", "r²SCAN+rVV10 relaxations of a coverage's candidates in our DFT code, with other functionals' single points (80 atoms): 2,963 s on 32 vCPUs (AMD EPYC)."]}